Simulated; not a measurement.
{"formula": "CaBr2", "space_group": "Pnnm", "property": "Seebeck coefficient against doping and temperature", "of": {"carriers": "electrons"}, "method": {"name": "Boltzmann equation at a constant relaxation time, on HSE06's bands with spin–orbit coupling", "program": "The DFT code and BoltzTraP2 26.3.1", "known_error": "In our only tests with gaps over 1 eV in r²SCAN, on three oxides and TiCoSb, whose gaps reach 2.2 eV, it fell short of all 14 measured coefficients, typically by a third. Our tests had bands that were fitted to HSE06's levels at fewer k-points."}, "notes": ["Each mass is that of one parabolic band with as many electrons and the same conductivity or Seebeck coefficient.", "The values without an axis are for grains of all orientations side by side.", "While one sign of carrier conducts, the coefficient depends on how the relaxation time changes with energy, and not on its length. The second set of values has scattering in proportion to the density of states, which in doped crystals missed measurements by more, nearly always falling short, and sometimes had the wrong sign.", "Doping only moves the Fermi level in the static crystal's bands, which is crude at 10²¹ per cm³. Phonon drag and polarons are left out, and whether the crystal can be so doped or so heated isn't calculated.", "The remaining notes are on the crystal's structure and ground state.", "A real form can lie above another if it is made at high pressure or temperature. DFT can also misrank two forms, as r²SCAN puts rutile above anatase, and hcp Co above bcc.", "The gap of a halide in r²SCAN+rVV10 is typically 25 to 35% too narrow, by our tests."], "structure": {"cell": {"a": 6.497, "b": 6.896, "c": 4.299}, "sites": [["Ca", "2a", 0, 0, 0], ["Br", "4g", 0.2562, 0.3432, 0]], "relaxed_in": "r²SCAN+rVV10", "starting_structure": "a measured one from the Crystallography Open Database"}, "values": {"net_doping_per_cm3": [1e+18, 1e+19, 1e+20, 1e+21], "seebeck_coefficient_microvolt_per_K": {"300 K": [-485, -291, -123, -52], "600 K": [-591, -395, -210, -96], "900 K": [-666, -468, -278, -134]}, "seebeck_coefficient_with_scattering_by_density_of_states_microvolt_per_K": {"300 K": [-424, -232, -81, -2], "600 K": [-519, -322, -140, -15], "900 K": [-575, -378, -187, -40]}, "seebeck_coefficient_by_axis_microvolt_per_K": {"a": {"300 K": [-488, -294, -125, -47], "600 K": [-590, -393, -207, -87], "900 K": [-659, -461, -270, -122]}, "b": {"300 K": [-487, -293, -124, -58], "600 K": [-595, -398, -213, -102], "900 K": [-671, -474, -284, -138]}, "c": {"300 K": [-482, -288, -122, -50], "600 K": [-590, -394, -210, -97], "900 K": [-666, -469, -279, -136]}}, "conductivity_over_relaxation_time_1e18_per_ohm_m_s": {"300 K": [0.04, 0.4, 4.0, 35], "600 K": [0.039, 0.39, 3.9, 34], "900 K": [0.037, 0.37, 3.6, 32]}, "conductivity_over_relaxation_time_by_axis_1e18_per_ohm_m_s": {"a": {"300 K": [0.027, 0.27, 2.8, 23], "600 K": [0.027, 0.27, 2.7, 22], "900 K": [0.025, 0.25, 2.5, 20]}, "b": {"300 K": [0.029, 0.29, 3.0, 28], "600 K": [0.029, 0.29, 2.9, 27], "900 K": [0.028, 0.28, 2.8, 25]}, "c": {"300 K": [0.063, 0.63, 6.3, 54], "600 K": [0.061, 0.61, 6.1, 52], "900 K": [0.058, 0.57, 5.7, 49]}}, "fermi_level_above_the_conduction_band_bottom_eV": {"300 K": [-0.08, -0.01, 0.08, 0.3], "600 K": [-0.21, -0.09, 0.05, 0.28], "900 K": [-0.38, -0.2, -0.01, 0.25]}, "conductivity_mass_in_electron_masses": {"300 K": [0.71, 0.71, 0.7, 0.8], "600 K": [0.72, 0.72, 0.72, 0.83], "900 K": [0.76, 0.76, 0.78, 0.89]}, "seebeck_mass_in_electron_masses": {"300 K": [0.93, 0.95, 1.0, 1.7], "600 K": [1.1, 1.1, 1.1, 1.7], "900 K": [1.3, 1.3, 1.3, 1.7]}, "highest_power_factor_over_relaxation_time_1e10_W_per_m_K2_s": {"300 K": 9.4, "600 K": 31, "900 K": 56}, "doping_at_that_power_factor_per_cm3": {"300 K": 1e+21, "600 K": 1e+21, "900 K": 1e+21}, "seebeck_coefficient_at_that_power_factor_microvolt_per_K": {"300 K": -52, "600 K": -96, "900 K": -134}, "with_a_coefficient_of_at_least_100_microvolt_per_K": {"highest_power_factor_over_relaxation_time_1e10_W_per_m_K2_s": {"300 K": 6.2, "600 K": 30}, "doping_at_that_power_factor_per_cm3": {"300 K": 1e+20, "600 K": 9e+20}, "seebeck_coefficient_at_that_power_factor_microvolt_per_K": {"300 K": -114, "600 K": -101}}, "gap_of_these_bands_eV": 5.76}, "ground_state": {"method": "r²SCAN+rVV10", "program": "dft", "energy_above_hull_meV_per_atom": 6, "magnetic_order": "none"}, "notes_on_the_results": {"notes": ["HSE06's levels were calculated at every k-point. A rough fit to them, from r²SCAN's bands, served only to choose the first of those k-points.", "The bands have a gap of 5.76 eV, against a gap of 4.97 eV in r²SCAN with spin–orbit coupling.", "Within 0.3 eV of their bottom, the conduction bands have minima at Γ (one valley), at Γ (one valley, 0.04 eV higher) and at the zone-boundary point k = (0, 0.5, 0.5) (one valley, shared by 2 bands, 0.24 eV higher). Here k is in the reciprocal axes of the conventional cell. Valleys with a barrier of under 15 meV between them count as one. Where two bands cross, the interpolation can make the crossing look like a valley.", "The sums count the calculated bands' states within 1.2 eV of the band edges, with BoltzTraP2's limit on the Fermi function's argument (fd._FD_XMAX) set to 60. For the second set, our script finds the mean squared velocity at each energy in bins of 0.005 meV, on up to eight randomly shifted k-meshes.", "BoltzTraP2 interpolated the bands from 141 k-points that symmetry leaves distinct, and misses further points near the edges by about 1 meV. As a check, the sums were repeated with those further points in the interpolation, with other random shifts. That changes the given tables of Seebeck coefficients and conductivities by 1% or less, with a coefficient's size taken as at least 86 μV/K and at most 500.", "The highest power factor is sought among the dopings of 10¹⁷ to 10²¹ per cm³ that give the coefficient the carriers' own sign, and leave the Fermi level within 0.5 eV of the gap. At 300, 600 and 900 K it is still rising at one of those limits. At 300 and 600 K its coefficient is under 100 μV/K in size, so the carriers' own conduction of heat would leave a poor thermoelectric.", "The remaining notes are on the crystal's structure and ground state.", "The crystal lies 6 meV per atom above another structure of this formula, one from Alexandria in space group R-3m."]}, "run_times": {"this_property": ["r²SCAN single point, 2 runs (6 atoms): 6 s (48 k-points) and 8 s (192 k-points) on 4 vCPUs (AMD EPYC).", "r²SCAN single point with band energies, 2 runs (6 atoms, 48 k-points): 4 s (bands at 9 k-points) and 12 s (bands at 87 k-points) on 4 vCPUs (AMD EPYC).", "r²SCAN+SOC single point with band energies, 3 runs (6 atoms, 48 k-points): from 8 s (bands at 31 k-points) to 16 s (bands at 93 k-points) on 16 vCPUs (AMD EPYC), summing to 37 s.", "r²SCAN+SOC single point with band energies, 2 runs (6 atoms, 48 k-points): 11 s (bands at 9 k-points) and 17 s (bands at 12 k-points) on 4 vCPUs.", "Gaussian-process model of a hybrid's correction to the bands, 5 runs: 1 to 3 s each on 4 vCPUs (AMD EPYC), summing to 10 s.", "HSE06+SOC single point with band energies, 4 runs (6 atoms, 45 k-points, light settings): from 50 s to 56 s (both of those: bands at 20 k-points) on 16 vCPUs (AMD EPYC), summing to 3.6 min.", "HSE06+SOC single point with band energies (6 atoms, 45 k-points, bands at 174 k-points, light settings): 10 min on 16 vCPUs (Intel Xeon).", "BoltzTraP2, band interpolation and Boltzmann transport, 2 runs (6 atoms, 10 bands): 26 s (165 irreducible k-points) and 32 s (141 irreducible k-points) on 4 vCPUs (Intel Xeon).", "BoltzTraP2, band interpolation and search for valleys (6 atoms, 10 bands, 141 irreducible k-points): 4 s on 4 vCPUs (Intel Xeon).", "Together these used 4.1 vCPU-hours."]}}